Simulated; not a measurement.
{"formula": "Sr2Pt4ZnSb3", "space_group": "P-4m2", "property": "orbital make-up of the electronic states", "method": {"name": "r²SCAN, with Löwdin's projections of the states", "program": "our DFT code", "known_error": "In our tests on 61 crystals, our DFT code and VASP agreed within 0.05 eV on a centre and 1 point on a share nine times in ten, but another choice of orbitals often changes a share by 10 to 60% of itself, and typically moves a centre by 0.1 eV, or by 0.3 for an early metal's d and 0.7 for a metal's p."}, "notes": ["Our DFT code projects the states on free atoms' orbitals, made orthogonal by Löwdin's method, and our own script averages over energy, so counts and shares are approximate.", "A shell's centre is the mean energy of the middle 80% of its filled states, over all its element's atoms, and its marks are the means around their 10% and 90% points. Its count includes its share of the bonds, so a formally empty shell has one too.", "In our tests against measurement (in arXiv:1505.05245 and arXiv:2007.11150), r²SCAN put the d states of Zn and Cd 1.6 to 3.2 eV too high.", "Energies are from the Fermi level, and states are counted down to −12 eV, or −17 for Zn 3d, Sb 5s and Sb 5p. A shell may have gaps between its marks, so its centre is a mean and needn't be a level. Weight in a distant band can pull a mark far out, and the centre too.", "Densities of states are of both spins, and are converged to about 5%, except beside narrow peaks and in dips. Those at the Fermi level are averaged over about 0.1 eV, so beside a steep edge they take in its tail.", "The rest of the states lies in shells that aren't named, such as most elements' outer s, or in no orbital, as between the atoms. Most metals' empty p shells aren't projected on, so their neighbours' counts and shares take in part of that weight.", "The empty d shell of Sr is projected on for the shares, and not for the counts.", "The d shell of Sr is wide enough to take in part of the neighbours' states, so its weight at the Fermi level can be too high.", "These states are calculated without spin–orbit coupling, which would split Pt 5d and Sb 5p."], "structure": {"cell": {"a": 4.625, "c": 10.45}, "sites": [["Sr", "2g", 0, 0.5, 0.2496], ["Pt", "1a", 0, 0, 0], ["Pt", "1b", 0.5, 0.5, 0], ["Pt", "2g", 0, 0.5, 0.6184], ["Zn", "1c", 0.5, 0.5, 0.5], ["Sb", "1d", 0, 0, 0.5], ["Sb", "2g", 0, 0.5, 0.8701]], "relaxed_in": "r²SCAN", "starting_structure": "a calculated one from the Alexandria database"}, "values": {"filled_shells": {"Pt 5d": {"electrons_per_atom": 9.2, "centre_eV": -3.54, "lower_mark_eV": -5.3, "upper_mark_eV": -1.8}, "Zn 3d": {"electrons_per_atom": 10.0, "centre_eV": -7.5, "lower_mark_eV": -7.6, "upper_mark_eV": -7.1}, "Sb 5s": {"electrons_per_atom": 1.7, "centre_eV": -10.27, "lower_mark_eV": -11.3, "upper_mark_eV": -3.8}, "Sb 5p": {"electrons_per_atom": 3.7, "centre_eV": -3.98, "lower_mark_eV": -6.3, "upper_mark_eV": -0.7}}, "states_at_the_fermi_level_per_eV_per_atom": 0.38, "mean_states_per_eV_per_atom_in_ranges_from_the_fermi_level": {"−1.5 to 0 eV": 0.49, "−0.3 to 0 eV": 0.38, "0 to 0.3 eV": 0.43, "0 to 1.5 eV": 0.36}, "shares_at_the_fermi_level_percent": {"Sb 5p": 31, "Pt 5d": 31, "Sr 4d": 19, "Sb 5s": 3, "the rest": 16}, "states_at_the_fermi_level_per_eV_per_atom_of_its_element": {"Sr 4d": 0.37, "Pt 5d": 0.29, "Zn 3d": 0.006, "Sb 5s": 0.038, "Sb 5p": 0.4}}, "ground_state": {"method": "r²SCAN", "program": "our DFT code", "energy_above_hull_meV_per_atom": 15, "magnetic_order": "none"}, "notes_on_the_results": {"notes": ["Within 1.5 eV of the Fermi level the density of states, per eV and atom and averaged over about 0.1 eV, is highest (0.72) at −1.00 eV. It stays above half of that from −1.88 to +0.47 eV, which reaches beyond those 1.5 eV. Within 1.5 eV of the Fermi level it is lowest (0.28) at the upper end of that range."]}, "run_times": {"this_property": ["Our DFT code, r²SCAN single point with density of states, 2 runs (10 atoms, 256 k-points, 1,372-point k-mesh for the density of states): 36 to 39 s each on 16 vCPUs (AMD EPYC).", "Of these, the runs added for the analysis of the shells (methods run: r²SCAN) used 10 vCPU-minutes.", "Of these, the runs added for the analysis of the Fermi level (methods run: r²SCAN) used 9.6 vCPU-minutes.", "A calculation may also rest on runs that weren't added for it."]}}